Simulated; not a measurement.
{"series": "Selective deposition: a layer of EtI [iodoethane] on each surface", "what_changes": "the surface", "about": "These values are gathered from the members' own records, and the series may have further members that aren't given here. A pair of members is compared in the methods that have both. The methods disagree on it if two put it in opposite orders, each by more than any stated margin, and it's otherwise too close to tell if one is within that margin. Signs are counted likewise. A percentage is null where the mean size is within the margin. Agreement between methods doesn't show that they're right.", "quantities": [{"quantity": "the energy of adding the first molecule, in eV", "methods_and_checks": [{"for": ["amorphous Al₂O₃ with 7.2 OH per nm²", "amorphous HfO₂ with 6.7 OH per nm²", "amorphous Si₃N₄ with 4.3 NH₂ and 4.3 NH per nm²"], "about": "Plane-wave PAW DFT on slabs in the DFT code, with no zero-point terms. Learned potentials proposed the packings, r²SCAN+rVV10 relaxed them, and any other method is a single point on those. Each energy is that of its own equation, and the full layer is by our own criterion. A lower packing may exist. This method's transition states missed our check against measurements: r²SCAN+rVV10 put 18 of 19, mostly of small molecules on silicon and metals, lower against the gas than experiments do, and was off by 0.38 eV on average (76% of their mean size, or 3.7 decades in a rate at 250 °C), and rev-vdW-DF2 by 0.30 eV (59%). A second check judged r²SCAN+rVV10's mean errors by pass marks that we fixed beforehand. Its measurements are mostly of small molecules, and its desorptions mostly of weakly bound ones, near 200 K. The 55 free-energy barriers to desorption from metals were 22% off, mostly too high, which passes, but is no better than guessing one value for all (rev-vdW-DF2 was 30% off, mostly too low, and misses). Without Au and Ag r²SCAN+rVV10's error is 32%, which would miss. The 31 on bare oxides and graphite were 18% off, which passes (rev-vdW-DF2 was 29% off, and misses). The 20 prefactors of desorption were 1.5 decades off, mostly too high, which only just passes, but is no better than guessing one value for all. The 16 free-energy barriers to a first reaction on metals were 26% off, mostly too low, which misses (rev-vdW-DF2 was 26% off, mostly too low, and misses). The 14 free-energy barriers to a layer's decomposition on metals were 51% off, mostly too high, which misses, and is no better than guessing one value for all (rev-vdW-DF2 was 50% off, and misses). The worst was four times too high, in a perfect layer that left its fragments no free site, and 3 more layers gave no value. The 10 chances that a precursor reacts at a collision were 4.2 decades off, too high in 8, which misses, and is no better than guessing one value for all (rev-vdW-DF2 was 4.0 decades off, too high in 8, and misses). About half of those references are our estimates from the dose that saturates a face, whereas the calculation is for its best site. The 12 chances that H₂ or CH₄ reacts at a collision with a metal were 1.6 decades off, too high in 12, which passes (rev-vdW-DF2 was 1.0 decades off, too high in 10, and passes). The 43 full layers' densities were 27% off, which misses. On metals the outcome was right for 42 of 43 molecules that react on heating, and 18 of 27 that leave whole, which misses. Another 5 of its slowest cases hadn't ended. No rate was checked for a precursor of Mo, Ru or Hf, on a native oxide, or for any precursor on a layer. These are calculated steps on ideal slabs, and no forecast of whether or where a film grows, even where the methods agree. A rule that we built on such steps called 22 of 50 published cases of selective deposition rightly (44%), where always saying “no selectivity” gets 25."}, {"for": ["bare Cu(111)", "bare Mo(110)", "bare Ru(0001)", "bare TiN(100)", "bare W(110)"], "about": "Plane-wave PAW DFT on slabs in the DFT code, with no zero-point terms. Learned potentials proposed the packings, r²SCAN+rVV10 relaxed them, and any other method is a single point on those. Each energy is that of its own equation, and the full layer is by our own criterion. A lower packing may exist. This method's transition states missed our check against measurements: r²SCAN+rVV10 put 18 of 19, mostly of small molecules on silicon and metals, lower against the gas than experiments do, and was off by 0.38 eV on average (76% of their mean size, or 3.7 decades in a rate at 250 °C), and rev-vdW-DF2 by 0.30 eV (59%). A second check judged r²SCAN+rVV10's mean errors by pass marks that we fixed beforehand. Its measurements are mostly of small molecules, and its desorptions mostly of weakly bound ones, near 200 K. The 55 free-energy barriers to desorption from metals were 22% off, mostly too high, which passes, but is no better than guessing one value for all (rev-vdW-DF2 was 30% off, mostly too low, and misses). Without Au and Ag r²SCAN+rVV10's error is 32%, which would miss. The 31 on bare oxides and graphite were 18% off, which passes (rev-vdW-DF2 was 29% off, and misses). The 20 prefactors of desorption were 1.5 decades off, mostly too high, which only just passes, but is no better than guessing one value for all. The 16 free-energy barriers to a first reaction on metals were 26% off, mostly too low, which misses (rev-vdW-DF2 was 26% off, mostly too low, and misses). The 14 free-energy barriers to a layer's decomposition on metals were 51% off, mostly too high, which misses, and is no better than guessing one value for all (rev-vdW-DF2 was 50% off, and misses). The worst was four times too high, in a perfect layer that left its fragments no free site, and 3 more layers gave no value. The 10 chances that a precursor reacts at a collision were 4.2 decades off, too high in 8, which misses, and is no better than guessing one value for all (rev-vdW-DF2 was 4.0 decades off, too high in 8, and misses). About half of those references are our estimates from the dose that saturates a face, whereas the calculation is for its best site. The 12 chances that H₂ or CH₄ reacts at a collision with a metal were 1.6 decades off, too high in 12, which passes (rev-vdW-DF2 was 1.0 decades off, too high in 10, and passes). The 43 full layers' densities were 27% off, which misses. On metals the outcome was right for 42 of 43 molecules that react on heating, and 18 of 27 that leave whole, which misses. Another 5 of its slowest cases hadn't ended. No rate was checked for a precursor of Mo, Ru or Hf, on a native oxide, or for any precursor on a layer. The agreement is also counted without RPBE, for lack of a dispersion term. These are calculated steps on ideal slabs, and no forecast of whether or where a film grows, even where the methods agree. A rule that we built on such steps called 22 of 50 published cases of selective deposition rightly (44%), where always saying “no selectivity” gets 25."}], "members": [{"member": "amorphous Al₂O₃ with 7.2 OH per nm²", "note": "EtI + H* → C₂H₅* + HI, up to 4.5 per nm². Its own record lists a doubt.", "r²SCAN+rVV10": 0.25, "rev-vdW-DF2": 0.22, "optB88-vdW": 0.15, "HSE06-D3(BJ)": 0.22, "ωB97M-V": 0.18}, {"member": "amorphous HfO₂ with 6.7 OH per nm²", "note": "EtI → C₂H₅* + I*, up to 1.7 per nm².", "r²SCAN+rVV10": -1.44, "rev-vdW-DF2": -1.13, "optB88-vdW": -1.29, "HSE06-D3(BJ)": -1.66, "ωB97M-V": -1.55}, {"member": "amorphous Si₃N₄ with 4.3 NH₂ and 4.3 NH per nm²", "note": "EtI + H* → C₂H₅* + HI, up to 5.2 per nm². Its own record lists a doubt.", "r²SCAN+rVV10": 0.18, "rev-vdW-DF2": 0.14, "optB88-vdW": 0.08, "HSE06-D3(BJ)": 0.11, "ωB97M-V": 0.08}, {"member": "bare Cu(111)", "note": "EtI → C₂H₅* + I*, up to 2.7 per nm².", "r²SCAN+rVV10": -1.86, "rev-vdW-DF2": -1.28, "optB88-vdW": -1.25, "RPBE": -0.12}, {"member": "bare Mo(110)", "note": "EtI → C₂H₅* + I*, up to 2.6 per nm².", "r²SCAN+rVV10": -3.95, "rev-vdW-DF2": -3.59, "optB88-vdW": -3.47, "RPBE": -2.3}, {"member": "bare Ru(0001)", "note": "EtI → C₂H₄* + I* + ½ H₂ (scission of one of its C–H bonds, in whose relaxed product other bonds changed too (C–I parted)), up to 2.5 per nm². Its own record lists a doubt.", "r²SCAN+rVV10": -3.25, "rev-vdW-DF2": -2.88, "optB88-vdW": -2.7, "RPBE": -1.51}, {"member": "bare TiN(100)", "note": "EtI → C₂H₅* + I*, up to 1.7 per nm². Its own record lists a doubt.", "r²SCAN+rVV10": -2.29, "rev-vdW-DF2": -1.77, "optB88-vdW": -1.99, "RPBE": -1.0}, {"member": "bare W(110)", "note": "EtI → C₂H₄* + I* + ½ H₂ (scission of its C–I bond, in whose relaxed product other bonds changed too (C–H parted)), up to 2.7 per nm². Its own record lists a doubt.", "r²SCAN+rVV10": -3.46, "rev-vdW-DF2": -3.06, "optB88-vdW": -2.9, "RPBE": -1.79}], "agreement": {"margin": 0.03, "all methods but RPBE": {"on_each_member's_sign": {"agree": 8, "disagree": 0}, "on_each_pair's_order": {"agree": 27, "disagree": 1}}, "all methods": {"on_each_member's_sign": {"agree": 8, "disagree": 0}, "on_each_pair's_order": {"agree": 27, "disagree": 1}}, "rev-vdW-DF2 against r²SCAN+rVV10": {"on_each_member's_sign": {"agree": 8, "disagree": 0}, "on_each_pair's_order": {"agree": 28, "disagree": 0}, "mean_difference": 0.309, "mean_absolute_difference_as_percent_of_the_mean_size": 15.6, "mean_absolute_difference_in_changes_between_members_as_percent_of_their_mean_size": 13.8}, "optB88-vdW against r²SCAN+rVV10": {"on_each_member's_sign": {"agree": 8, "disagree": 0}, "on_each_pair's_order": {"agree": 27, "disagree": 1}, "mean_difference": 0.306, "mean_absolute_difference_as_percent_of_the_mean_size": 17.1, "mean_absolute_difference_in_changes_between_members_as_percent_of_their_mean_size": 18.1}, "HSE06-D3(BJ) against r²SCAN+rVV10": {"on_each_member's_sign": {"agree": 3, "disagree": 0}, "on_each_pair's_order": {"agree": 3, "disagree": 0}, "mean_difference": -0.107, "mean_absolute_difference_as_percent_of_the_mean_size": 17.1, "mean_absolute_difference_in_changes_between_members_as_percent_of_their_mean_size": 11.2}, "ωB97M-V against r²SCAN+rVV10": {"on_each_member's_sign": {"agree": 3, "disagree": 0}, "on_each_pair's_order": {"agree": 3, "disagree": 0}, "mean_difference": -0.0933, "mean_absolute_difference_as_percent_of_the_mean_size": 15.0, "mean_absolute_difference_in_changes_between_members_as_percent_of_their_mean_size": 2.4}, "RPBE against r²SCAN+rVV10": {"on_each_member's_sign": {"agree": 5, "disagree": 0}, "on_each_pair's_order": {"agree": 10, "disagree": 0}, "mean_difference": 1.62, "mean_absolute_difference_as_percent_of_the_mean_size": 54.6, "mean_absolute_difference_in_changes_between_members_as_percent_of_their_mean_size": 18.5}}}, {"quantity": "the mean energy of adding a molecule, up to the full layer, in eV", "methods_and_checks": [{"for": ["amorphous Al₂O₃ with 7.2 OH per nm²", "amorphous HfO₂ with 6.7 OH per nm²", "amorphous Si₃N₄ with 4.3 NH₂ and 4.3 NH per nm²"], "about": "Plane-wave PAW DFT on slabs in the DFT code, with no zero-point terms. Learned potentials proposed the packings, r²SCAN+rVV10 relaxed them, and any other method is a single point on those. Each energy is that of its own equation, and the full layer is by our own criterion. A lower packing may exist. This method's transition states missed our check against measurements: r²SCAN+rVV10 put 18 of 19, mostly of small molecules on silicon and metals, lower against the gas than experiments do, and was off by 0.38 eV on average (76% of their mean size, or 3.7 decades in a rate at 250 °C), and rev-vdW-DF2 by 0.30 eV (59%). A second check judged r²SCAN+rVV10's mean errors by pass marks that we fixed beforehand. Its measurements are mostly of small molecules, and its desorptions mostly of weakly bound ones, near 200 K. The 55 free-energy barriers to desorption from metals were 22% off, mostly too high, which passes, but is no better than guessing one value for all (rev-vdW-DF2 was 30% off, mostly too low, and misses). Without Au and Ag r²SCAN+rVV10's error is 32%, which would miss. The 31 on bare oxides and graphite were 18% off, which passes (rev-vdW-DF2 was 29% off, and misses). The 20 prefactors of desorption were 1.5 decades off, mostly too high, which only just passes, but is no better than guessing one value for all. The 16 free-energy barriers to a first reaction on metals were 26% off, mostly too low, which misses (rev-vdW-DF2 was 26% off, mostly too low, and misses). The 14 free-energy barriers to a layer's decomposition on metals were 51% off, mostly too high, which misses, and is no better than guessing one value for all (rev-vdW-DF2 was 50% off, and misses). The worst was four times too high, in a perfect layer that left its fragments no free site, and 3 more layers gave no value. The 10 chances that a precursor reacts at a collision were 4.2 decades off, too high in 8, which misses, and is no better than guessing one value for all (rev-vdW-DF2 was 4.0 decades off, too high in 8, and misses). About half of those references are our estimates from the dose that saturates a face, whereas the calculation is for its best site. The 12 chances that H₂ or CH₄ reacts at a collision with a metal were 1.6 decades off, too high in 12, which passes (rev-vdW-DF2 was 1.0 decades off, too high in 10, and passes). The 43 full layers' densities were 27% off, which misses. On metals the outcome was right for 42 of 43 molecules that react on heating, and 18 of 27 that leave whole, which misses. Another 5 of its slowest cases hadn't ended. No rate was checked for a precursor of Mo, Ru or Hf, on a native oxide, or for any precursor on a layer. These are calculated steps on ideal slabs, and no forecast of whether or where a film grows, even where the methods agree. A rule that we built on such steps called 22 of 50 published cases of selective deposition rightly (44%), where always saying “no selectivity” gets 25."}, {"for": ["bare Cu(111)", "bare Mo(110)", "bare Ru(0001)", "bare TiN(100)", "bare W(110)"], "about": "Plane-wave PAW DFT on slabs in the DFT code, with no zero-point terms. Learned potentials proposed the packings, r²SCAN+rVV10 relaxed them, and any other method is a single point on those. Each energy is that of its own equation, and the full layer is by our own criterion. A lower packing may exist. This method's transition states missed our check against measurements: r²SCAN+rVV10 put 18 of 19, mostly of small molecules on silicon and metals, lower against the gas than experiments do, and was off by 0.38 eV on average (76% of their mean size, or 3.7 decades in a rate at 250 °C), and rev-vdW-DF2 by 0.30 eV (59%). A second check judged r²SCAN+rVV10's mean errors by pass marks that we fixed beforehand. Its measurements are mostly of small molecules, and its desorptions mostly of weakly bound ones, near 200 K. The 55 free-energy barriers to desorption from metals were 22% off, mostly too high, which passes, but is no better than guessing one value for all (rev-vdW-DF2 was 30% off, mostly too low, and misses). Without Au and Ag r²SCAN+rVV10's error is 32%, which would miss. The 31 on bare oxides and graphite were 18% off, which passes (rev-vdW-DF2 was 29% off, and misses). The 20 prefactors of desorption were 1.5 decades off, mostly too high, which only just passes, but is no better than guessing one value for all. The 16 free-energy barriers to a first reaction on metals were 26% off, mostly too low, which misses (rev-vdW-DF2 was 26% off, mostly too low, and misses). The 14 free-energy barriers to a layer's decomposition on metals were 51% off, mostly too high, which misses, and is no better than guessing one value for all (rev-vdW-DF2 was 50% off, and misses). The worst was four times too high, in a perfect layer that left its fragments no free site, and 3 more layers gave no value. The 10 chances that a precursor reacts at a collision were 4.2 decades off, too high in 8, which misses, and is no better than guessing one value for all (rev-vdW-DF2 was 4.0 decades off, too high in 8, and misses). About half of those references are our estimates from the dose that saturates a face, whereas the calculation is for its best site. The 12 chances that H₂ or CH₄ reacts at a collision with a metal were 1.6 decades off, too high in 12, which passes (rev-vdW-DF2 was 1.0 decades off, too high in 10, and passes). The 43 full layers' densities were 27% off, which misses. On metals the outcome was right for 42 of 43 molecules that react on heating, and 18 of 27 that leave whole, which misses. Another 5 of its slowest cases hadn't ended. No rate was checked for a precursor of Mo, Ru or Hf, on a native oxide, or for any precursor on a layer. The agreement is also counted without RPBE, for lack of a dispersion term. These are calculated steps on ideal slabs, and no forecast of whether or where a film grows, even where the methods agree. A rule that we built on such steps called 22 of 50 published cases of selective deposition rightly (44%), where always saying “no selectivity” gets 25."}], "members": [{"member": "amorphous Al₂O₃ with 7.2 OH per nm²", "note": "EtI + H* → C₂H₅* + HI, up to 4.5 per nm². Its own record lists a doubt.", "r²SCAN+rVV10": 0.35, "rev-vdW-DF2": 0.33, "optB88-vdW": 0.26, "HSE06-D3(BJ)": 0.33, "ωB97M-V": 0.28}, {"member": "amorphous HfO₂ with 6.7 OH per nm²", "note": "EtI → C₂H₅* + I*, up to 1.7 per nm².", "r²SCAN+rVV10": -1.33, "rev-vdW-DF2": -1.08, "optB88-vdW": -1.22, "HSE06-D3(BJ)": -1.51, "ωB97M-V": -1.41}, {"member": "amorphous Si₃N₄ with 4.3 NH₂ and 4.3 NH per nm²", "note": "EtI + H* → C₂H₅* + HI, up to 5.2 per nm². Its own record lists a doubt.", "r²SCAN+rVV10": 0.25, "rev-vdW-DF2": 0.22, "optB88-vdW": 0.17, "HSE06-D3(BJ)": 0.19, "ωB97M-V": 0.15}, {"member": "bare Cu(111)", "note": "EtI → C₂H₅* + I*, up to 2.7 per nm².", "r²SCAN+rVV10": -1.92, "rev-vdW-DF2": -1.38, "optB88-vdW": -1.38, "RPBE": -0.08}, {"member": "bare Mo(110)", "note": "EtI → C₂H₅* + I*, up to 2.6 per nm².", "r²SCAN+rVV10": -3.69, "rev-vdW-DF2": -3.35, "optB88-vdW": -3.26, "RPBE": -1.95}, {"member": "bare Ru(0001)", "note": "EtI → C₂H₄* + I* + ½ H₂ (scission of one of its C–H bonds, in whose relaxed product other bonds changed too (C–I parted)), up to 2.5 per nm². Its own record lists a doubt.", "r²SCAN+rVV10": -3.12, "rev-vdW-DF2": -2.74, "optB88-vdW": -2.6, "RPBE": -1.25}, {"member": "bare TiN(100)", "note": "EtI → C₂H₅* + I*, up to 1.7 per nm². Its own record lists a doubt.", "r²SCAN+rVV10": -2.14, "rev-vdW-DF2": -1.66, "optB88-vdW": -1.9, "RPBE": -0.73}, {"member": "bare W(110)", "note": "EtI → C₂H₄* + I* + ½ H₂ (scission of its C–I bond, in whose relaxed product other bonds changed too (C–H parted)), up to 2.7 per nm². Its own record lists a doubt.", "r²SCAN+rVV10": -3.14, "rev-vdW-DF2": -2.81, "optB88-vdW": -2.69, "RPBE": -1.44}], "agreement": {"margin": 0.03, "all methods but RPBE": {"on_each_member's_sign": {"agree": 8, "disagree": 0}, "on_each_pair's_order": {"agree": 27, "disagree": 0, "too_close_to_tell": 1}}, "all methods": {"on_each_member's_sign": {"agree": 8, "disagree": 0}, "on_each_pair's_order": {"agree": 27, "disagree": 0, "too_close_to_tell": 1}}, "rev-vdW-DF2 against r²SCAN+rVV10": {"on_each_member's_sign": {"agree": 8, "disagree": 0}, "on_each_pair's_order": {"agree": 27, "disagree": 0, "too_close_to_tell": 1}, "mean_difference": 0.284, "mean_absolute_difference_as_percent_of_the_mean_size": 14.9, "mean_absolute_difference_in_changes_between_members_as_percent_of_their_mean_size": 13.6}, "optB88-vdW against r²SCAN+rVV10": {"on_each_member's_sign": {"agree": 8, "disagree": 0}, "on_each_pair's_order": {"agree": 27, "disagree": 0, "too_close_to_tell": 1}, "mean_difference": 0.265, "mean_absolute_difference_as_percent_of_the_mean_size": 15.4, "mean_absolute_difference_in_changes_between_members_as_percent_of_their_mean_size": 17.0}, "HSE06-D3(BJ) against r²SCAN+rVV10": {"on_each_member's_sign": {"agree": 3, "disagree": 0}, "on_each_pair's_order": {"agree": 3, "disagree": 0}, "mean_difference": -0.0867, "mean_absolute_difference_as_percent_of_the_mean_size": 13.5, "mean_absolute_difference_in_changes_between_members_as_percent_of_their_mean_size": 9.5}, "ωB97M-V against r²SCAN+rVV10": {"on_each_member's_sign": {"agree": 3, "disagree": 0}, "on_each_pair's_order": {"agree": 3, "disagree": 0}, "mean_difference": -0.0833, "mean_absolute_difference_as_percent_of_the_mean_size": 13.0, "mean_absolute_difference_in_changes_between_members_as_percent_of_their_mean_size": 1.8}, "RPBE against r²SCAN+rVV10": {"on_each_member's_sign": {"agree": 5, "disagree": 0}, "on_each_pair's_order": {"agree": 9, "disagree": 0, "too_close_to_tell": 1}, "mean_difference": 1.71, "mean_absolute_difference_as_percent_of_the_mean_size": 61.1, "mean_absolute_difference_in_changes_between_members_as_percent_of_their_mean_size": 23.3}}}]}